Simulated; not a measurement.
{"property": "capture of carriers at a defect's level", "host": "4H-SiC", "formula": "SiC", "space_group": "P6_3mc", "defect": "C on a site of Si next to a vacancy of Si", "symbol": "C_Si–v_Si", "level": "(+1/0)", "lies_on": "the hexagonal site of Si and the hexagonal site of Si", "series": ["Capture at the levels of C_Si–v_Si in 4H-SiC", "Capture at the (+1/0) level of C_Si in 4H-SiC, alone and with a neighbouring defect", "Capture at the (+1/0) level of v_Si in 4H-SiC, alone and with a neighbouring defect"], "method": "Every value is calculated by DFT, and not measured, in our plane-wave PAW DFT code. Each is under its method's name: the screened hybrid HSE06; DD-r²SCAN, which is r²SCAN with a share of 1/ε∞ = 0.151 of unscreened exact exchange; the middle-range hybrid HISS; or plain r²SCAN, whose gap is too narrow. The cell has 160 sites, on r²SCAN's lattice, with a shifted 2×2×2 k-mesh and smooth cutoffs centred on 390 eV (HSE06, DD-r²SCAN, HISS and r²SCAN). Each charge's start came from a search of many sites, shapes and spins in r²SCAN and HSE06, on an earlier build. HSE06 relaxed those starts. To find two states that a downhill path joins, one charge's structure is then given the other charge and relaxed. Each method relaxed both states at those spins, and followed each along the line through the minima, with closed shells kept unpolarised. Lower electronic states were searched for at both minima's structures, and not at the other points. The points take a looser SCF tolerance than the default, which moved a test's energy by under 0.2 meV. Where the carrier leaves its orbital on the defect, the difference of the two curves is extended as a straight line. Levels have Kumagai and Oba's correction (Phys. Rev. B 89, 195205), and count from that method's own band edges. The ions beyond the cell are added, as a second vibration that a point charge displaces, to the relaxation energies, Huang–Rhys factors, light, barriers and cross-sections. Cross-sections follow Alkauskas, Yan and Van de Walle (Phys. Rev. B 90, 075202), on each method's anharmonic curves. All take HSE06's electron–phonon coupling with the bands within 26 meV of the edge, uncorrected for the cell's charge, and a point charge's Sommerfeld factor at HSE06's harmonic mean mass. That analysis is by our own code. There is no spin–orbit coupling, dispersion term, vibrational entropy or narrowing of the gap by vibrations.", "lab_check": {"result": "This kind missed most of the marks that were set before it was compared with measurements. Only its levels passed. The figures are HSE06's, mostly for Si, Ge and GaN, and no gate oxide or silicon nitride was checked.", "levels": "Passed in HSE06 and DD-r²SCAN, and missed in the other two. 55 of 57 were found, and missed by 0.13 eV on average (10% of the gap), and by up to 0.67. DD-r²SCAN's missed by 0.13, HISS's by 0.18 and r²SCAN's by 0.28. Differences within a host missed by 0.14 eV, which is 90% of their mean size, though those over 0.2 eV had the right sign in 93% of pairs. The only three in oxides (Ga₂O₃ and ZnO) were all about 0.4 eV too shallow (34 to 71% of their depth). HSE06's gaps of GaN and AlN are 8% too narrow, and the other hybrids' 5 to 16% too wide. Oxides' gaps may be further off.", "relaxation_energies": "Missed. 20 were too large by 0.17 eV on average (53% of the measured mean), as an offset and not a factor, and the other hybrids' were larger still. In GaN about 0.07 eV of that comes from how the measured ones are defined. Changes within a host were good to 28%, and those over 0.1 eV had the right sign in 96% of pairs. Ten phonon energies were 37% too low, largely as they leave out the ions beyond the cell.", "light": "Missed. All 16 energies were too low, by 0.45 eV on average (17%; DD-r²SCAN's missed by 12% and HISS's by 11%) and by up to 1.3 in ZnO, though changes over 0.2 eV within a host all had the right sign. Ten widths in GaN were within 11% on average, but their order was unreliable.", "cross_sections": "Missed badly. 30 of 44 got a value. The 16 that release under three times their relaxation energy were off by a median factor of 10, and by up to 10⁵. The other 14 were off by a median factor of about 6,000, and by up to 10¹⁰ or more, nearly all too low, as were all 7 at attractive centres.", "barriers": "Missed. The cross-sections' own had a value for only 11, which missed by 0.02 eV on average, or as much as their size. Of the 16 classical barriers on the curves, 8 were under 0.1 eV, and the rest were 0.12 to 2.3 eV. So a high barrier or a small cross-section here doesn't show that the real capture is slow."}, "known_error": "A random sample, of 69 levels of 25 defects, was repeated in HSE06 in a cell about twice as large, at one k-point. In gaps over 2 eV the levels moved by 0.3% of the gap on average, the relaxation energies by 1.5% of their mean and the barriers by 5% of theirs. In narrower gaps those were 1.3%, 7% and 27%, the last mostly in a few cases. Cross-sections typically moved under twofold, but at worst by over 10⁵ (in Ge). By the later, fuller set of those repeats, about one in nine distances between the minima, and one in seven Huang–Rhys factors, moved by 10% or more. Searching 26 crossings in all coordinates changed their barriers by about 20% of their mean, and lowered 5 by over 0.1 eV. In a small cell, VASP's HSE06 repeated 172 sums of the two relaxation energies to 0.3% of their mean in the wider gaps, and to 0.5% in the narrower. In one more it ended in another electronic state, and was 55% higher. A barrier that rests on an extended curve is rough. Searching 61 defects again, with three times the random moves, found a lower state at 7 of their 183 stable charges (4%).", "definitions": "Q is the mass-weighted distance along the straight line from the higher charge's minimum (x = 0) to the lower's (x = 1). A charge's relaxation energy is its energy at the other's structure above its own minimum. Its phonon energy is from the cell's curvature along Q about that minimum, and its Huang–Rhys factor counts the phonons in its relaxation. A barrier on the curves is the least classical energy at which the two states meet, with the carrier at its band's edge. Tunnelling or a crossing off the line can make a real activation energy far lower, and a repulsive centre's field adds to it. Marcus's is (released − λ)²/4λ, for the mean relaxation energy λ, where the two are within twofold. A capture is inverted if it releases more than the final charge's relaxation energy. Light's energies are vertical ones, between the level and that band's edge. They're given where they lie in the gap and both charges keep the carrier on the defect, and don't show that it glows. A width is at half height, for a Gaussian. It takes one vibration along the line for all those in the cell, and so is narrower than they would give wherever soft and stiff ones both take part. A cross-section is for direct capture by many phonons alone, into one final structure, and is the coefficient over √(3kT/m), with the density-of-states mass. It leaves out capture through excited or hydrogen-like states, other vibrations, Auger capture and light, so a real one can be far larger. The carrier is taken to be in its band, though many oxides trap holes by themselves. A host's atom between the sites, with an empty site beside it, has sometimes just swung aside by about 1 Å, with its bonds whole. A small v is a vacancy.", "notes_with_values_in_HSE06_unless_they_name_another_method": ["Some of these results are doubtful; see the notes after them."], "band_gap_eV": {"HSE06": 3.14, "DD-r²SCAN": 3.5, "HISS": 3.68, "r²SCAN": 2.61}, "level_above_valence_band_eV": {"HSE06": 0.41, "DD-r²SCAN": 0.41, "HISS": 0.55, "r²SCAN": 0.03}, "distance_between_the_minima_u½Å": {"HSE06": 1.65, "DD-r²SCAN": 1.54, "HISS": 1.77, "r²SCAN": 0.96}, "longest_move_of_an_atom_Å": {"HSE06": 0.29, "DD-r²SCAN": 0.25, "HISS": 0.31, "r²SCAN": 0.15}, "part_of_each_relaxation_energy_from_ions_beyond_the_cell_eV": 0.09, "states": [{"charge": 1, "net_spin_μB": 1, "structure_in_HSE06": "One C lies on a 4-fold site of Si, with 4 C at 1.47 to 1.84 Å. A 4-fold site of Si is empty, 3.04 Å from the C.", "relaxation_is_a_rough_one_from_an_extended_curve_in": "r²SCAN", "relaxation_energy_eV": {"HSE06": 0.44, "DD-r²SCAN": 0.43, "HISS": 0.58, "r²SCAN": 0.25}, "phonon_energy_meV": {"HSE06": 27, "DD-r²SCAN": 31, "HISS": 30, "r²SCAN": 37}, "Huang_Rhys_factor": {"HSE06": 14.0, "DD-r²SCAN": 12.0, "HISS": 17.0, "r²SCAN": 5.2}}, {"charge": 0, "net_spin_μB": 0, "structure_in_HSE06": "One C lies on a 4-fold site of Si, with 4 C at 1.57 to 1.68 Å. A 4-fold site of Si is empty, 3.12 Å from the C.", "relaxation_energy_eV": {"HSE06": 0.97, "DD-r²SCAN": 1.0, "HISS": 1.38, "r²SCAN": 0.48}, "phonon_energy_meV": {"HSE06": 63, "DD-r²SCAN": 65, "HISS": 67, "r²SCAN": 66}, "Huang_Rhys_factor": {"HSE06": 15.0, "DD-r²SCAN": 15.0, "HISS": 20.0, "r²SCAN": 6.6}}], "electron_capture": {"reaction": "C_Si–v_Si(+1) + e⁻ → C_Si–v_Si(0)", "centre": "attractive", "energy_released_eV": {"HSE06": 2.73, "DD-r²SCAN": 3.09, "HISS": 3.13, "r²SCAN": 2.58}, "barrier_rests_on_an_extended_curve_in": "HSE06, DD-r²SCAN, HISS and r²SCAN", "Marcus's_barrier_eV": {"r²SCAN": "over 2.5"}, "emitted_light_eV": {"HSE06": 1.75, "DD-r²SCAN": 2.1, "HISS": 1.75, "r²SCAN": 2.1}, "its_width_at_0_K_eV": {"DD-r²SCAN": 0.59, "r²SCAN": 0.46}, "doubts_on_the_cross_section": "An attractive centre often captures much faster through its hydrogen-like states.", "direct_multiphonon_cross_section_at_300_K_cm²": {"HSE06": 2.1e-18, "DD-r²SCAN": 5.4e-22, "HISS": 2.5e-17, "r²SCAN": "under 1e-24"}, "its_range_among_the_hybrids_in_decades": 4.7, "in_HSE06": {"coupling_eV_per_u½Å": 0.016, "coupling_taken_at": "C_Si–v_Si(0)", "Sommerfeld_factor_at_300_K": 9.5, "coefficient_at_300_K_cm³_per_s": 4.2e-11, "cross_section_cm²": {"150 K": 1.3e-19, "450 K": 1.2e-17}, "its_activation_energy_near_300_K_eV": 0.12}}, "hole_capture": {"reaction": "C_Si–v_Si(0) + h⁺ → C_Si–v_Si(+1)", "centre": "neutral", "energy_released_eV": {"HSE06": 0.41, "DD-r²SCAN": 0.41, "HISS": 0.55, "r²SCAN": 0.03}, "barrier_on_the_curves_eV": {"HSE06": 0.0, "DD-r²SCAN": 0.0, "HISS": 0.0, "r²SCAN": 0.07}, "Marcus's_barrier_eV": {"r²SCAN": 0.08}, "absorbed_light_that_frees_the_carrier_eV": {"HSE06": 1.39, "DD-r²SCAN": 1.4, "HISS": 1.93, "r²SCAN": 0.51}, "doubts_on_the_cross_section": "The coupling was taken at a minimum beyond the stretch over which the curves follow one orbital, so it may be another orbital's. A value over 2.6e-14 cm² passes what s-wave scattering allows at 300 K, so it only shows that the capture is very fast.", "direct_multiphonon_cross_section_at_300_K_cm²": {"HSE06": 4.7e-14, "DD-r²SCAN": 4.3e-14, "HISS": 4.6e-14, "r²SCAN": 1.3e-15}, "its_range_among_the_hybrids_in_decades": 0.0, "in_HSE06": {"coupling_eV_per_u½Å": 0.061, "coupling_taken_at": "C_Si–v_Si(+1)", "Sommerfeld_factor_at_300_K": 1.0, "coefficient_at_300_K_cm³_per_s": 4.3e-07, "cross_section_cm²": {"150 K": 6.9e-14, "450 K": 3.6e-14}, "its_activation_energy_near_300_K_eV": -0.02}}, "agreement_between_methods": {"the_level_lies": {"in the gap's lower half": "HSE06, DD-r²SCAN, HISS and r²SCAN"}, "the_lower_barrier_on_the_curves_is": {"the hole's": "HSE06, DD-r²SCAN, HISS and r²SCAN"}, "the_electron's_capture_is": {"inverted": "HSE06, DD-r²SCAN, HISS and r²SCAN"}, "the_hole's_capture_is": {"not inverted": "HSE06, DD-r²SCAN, HISS and r²SCAN"}, "range_of_λ_among_the_hybrids_as_percent_of_its_mean": 35}, "atoms_in_HSE06": {"orbital_that_takes_the_carrier": "By Löwdin's projections at x = 0.5 and one k-point, which can make like atoms differ, it has 53% on C2 (mostly p), 10% on C5 (mostly p) and 6% on C6 (mostly p), and 4% on the half of the atoms that is furthest from the defect.", "bonds_and_near_distances_that_change_most_Å_from_+1_to_0": ["C2–C8 3.991 → 3.686", "C2–C7 3.631 → 3.425", "C5–C1 1.842 → 1.667", "C6–C2 3.608 → 3.439", "Si1–C5 2.021 → 1.914", "C2–C1 1.467 → 1.566", "C2–Si2 1.994 → 1.902", "C2–Si3 1.993 → 1.911", "C4–C1 1.616 → 1.683"], "shortest_distances_between_a_vacancy's_neighbours_Å": ["C–C 3.36 → 3.38 (3.09 in the perfect crystal)", "C–C 3.37 → 3.38 (3.08 in the perfect crystal)", "C–C 3.42 → 3.41 (3.09 in the perfect crystal)", "C–C 3.61 → 3.44 (3.08 in the perfect crystal)", "C–C 3.63 → 3.43 (3.09 in the perfect crystal)", "C–C 3.99 → 3.69 (3.08 in the perfect crystal)"], "columns": "atom | place at x = 0, in Å from the defect's middle | move to x = 1, in Å | moments at x = 0 and 1, in μB | Bader charges likewise", "nearest_atoms": ["C1 | -0.70 1.34 0.04 | -0.16 0.01 -0.09 | 0.00 -0.03 | 0.05 0.09", "C2 | -1.18 0.16 -0.67 | 0.16 -0.24 0.03 | 0.01 -0.58 | -1.16 -1.47", "C3 | 0.55 2.12 -0.58 | -0.04 -0.01 -0.02 | 0.00 -0.01 | -2.03 -2.10", "C4 | -0.81 1.34 1.66 | -0.04 -0.01 -0.02 | 0.00 -0.01 | -2.04 -2.12", "C5 | -2.26 2.03 -0.67 | 0.04 0.11 0.06 | 0.00 -0.04 | -1.94 -2.10", "C6 | 2.38 -0.40 -0.73 | 0.02 0.00 -0.01 | -0.51 -0.55 | -2.22 -2.24", "C7 | 0.72 -1.34 2.03 | -0.01 0.00 0.00 | 0.57 0.56 | -2.24 -2.24", "C8 | 0.74 -3.34 -0.74 | -0.01 0.01 0.00 | 0.56 0.56 | -2.25 -2.25", "Si1 | -2.32 3.94 -0.03 | -0.02 0.02 0.00 | 0.01 0.00 | 2.80 2.83", "Si2 | -2.43 -1.25 0.00 | 0.06 -0.03 -0.01 | 0.01 -0.05 | 2.81 2.84", "Si3 | -0.85 -0.35 -2.57 | 0.03 -0.05 0.05 | 0.00 -0.05 | 2.83 2.84"]}, "curves_in_HSE06": {"columns": "x | Q in u½Å | the cell's energy in eV above its own minimum, of C_Si–v_Si(+1) | of C_Si–v_Si(0). Brackets mark a point that the curve leaves out, as one charge's electrons are changing their state there or before it, and a dash one that wasn't obtained.", "points": ["-2.24 | -3.68 | 2.695 | –", "-1.90 | -3.13 | 1.489 | –", "-1.58 | -2.61 | 0.826 | –", "-0.71 | -1.17 | 0.118 | (1.149)", "0.00 | 0.00 | 0.000 | (0.884)", "0.25 | 0.41 | 0.017 | 0.617", "0.50 | 0.82 | 0.072 | 0.299", "0.75 | 1.24 | 0.178 | 0.079", "1.00 | 1.65 | 0.349 | 0.000", "1.34 | 2.20 | (0.680) | 0.153", "1.66 | 2.74 | (1.183) | 0.603", "2.01 | 3.31 | – | 1.391", "2.39 | 3.93 | – | 2.576"]}, "host_crystal": {"primitive_cell_Å": ["3.0779 0.0000 0.0000", "-1.5390 2.6655 0.0000", "0.0000 0.0000 10.0772"], "supercell_matrix": [[0, 4, 0], [2, -1, -1], [-5, -2, 0]], "nearest_image_Å": 12.3, "means_over_directions_in_r²SCAN": {"optical_permittivity": 6.64, "static_permittivity": 10.0, "mean_longitudinal_optical_phonon_meV": 121}, "masses_of_one_band_and_valley_in_HSE06": {"electron": {"density_of_states": 0.35, "harmonic_mean": 0.34}, "hole": {"density_of_states": 1.6, "harmonic_mean": 0.68}}}, "notes_on_the_results": {"notes_with_values_in_HSE06_unless_they_name_another_method": ["The search for starts, in HSE06 or r²SCAN, met a state well under its own lowest C_Si–v_Si(+1), at this charge or another, in which the host had rearranged further or another defect had formed. That state wasn't taken as a start.", "C_Si–v_Si(+1) has opposed moments, and may be a broken-symmetry stand-in for its true spin state.", "In the search for starts C_Si–v_Si(0) had another spin within 0.1 eV, so its spin is undecided.", "C_Si–v_Si(0) has opposed moments, and may be a broken-symmetry stand-in for its true spin state.", "In HSE06 and HISS the carrier changes its orbital on the defect between the minima. The curves keep to one orbital, so barriers beyond that change are less sure."]}, "run_times": ["HSE06 relaxation and search for lower electronic states in our DFT code, 3 runs (159 atoms): 21 to 30 s each on one H100.", "HSE06 in our DFT code: both charges' relaxations, the points of both curves, and the searches for lower electronic states (159 atoms): 197 s on one H100.", "HSE06 relaxation of the perfect supercell, and band edges in the primitive cell, in our DFT code (160 atoms): 12 s on one H200.", "HSE06 electron–phonon couplings with the band edges in our DFT code (159 atoms): 125 s on one H100.", "DD-r²SCAN in our DFT code: both charges' relaxations, the points of both curves, and the searches for lower electronic states (159 atoms): 227 s on one H100.", "DD-r²SCAN relaxation of the perfect supercell, and band edges in the primitive cell, in our DFT code (160 atoms): 15 s on one H100.", "HISS in our DFT code: both charges' relaxations, the points of both curves, and the searches for lower electronic states (159 atoms): 229 s on one H100.", "HISS relaxation of the perfect supercell, and band edges in the primitive cell, in our DFT code (160 atoms): 33 s on one H200.", "r²SCAN in our DFT code: both charges' relaxations, the points of both curves, and the searches for lower electronic states (159 atoms): 1,033 s on 32 vCPUs (AMD EPYC 9755).", "r²SCAN relaxation of the perfect supercell, and band edges in the primitive cell, in our DFT code (160 atoms): 17 s on 32 vCPUs (AMD EPYC)."]}